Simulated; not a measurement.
{"formula": "In2TeCl", "space_group": "Pmmn", "property": "band gap", "method": {"name": "HSE06, without phonons or spin–orbit coupling, but for the values that name the coupling", "program": "dft", "known_error": "In our tests HSE06 closed several narrow gaps, of up to 0.3 eV, and an optical one of 0.75 eV. A zero can also be false where the real crystal has a lower symmetry."}, "notes": ["The calculation keeps the crystal's symmetry, so it could miss a gap that needs orbitals or charges to order, or atoms to pair."], "structure": {"origin_choice": 2, "cell": {"a": 4.545, "b": 5.918, "c": 8.95}, "sites": [["In", "2a", 0.25, 0.25, 0.0984], ["In", "2a", 0.25, 0.25, 0.5956], ["Te", "2b", 0.25, 0.75, 0.142], ["Cl", "2b", 0.25, 0.75, 0.684]], "relaxed_in": "r²SCAN+rVV10", "starting_structure": "a calculated one from the Alexandria database"}, "values": {"band_gap_eV": 0.0, "band_gap_with_spin_orbit_eV": 0.0}, "ground_state": {"method": "r²SCAN+rVV10", "program": "dft", "energy_above_hull_meV_per_atom": 99, "band_gap_eV": 0.0, "band_gap_with_spin_orbit_eV": 0.0, "magnetic_order": "none"}, "notes_on_the_results": {"notes": ["When HSE06 is made self-consistent with spin–orbit coupling, there is still no gap."]}, "run_times": {"this_property": ["HSE06 single point with band energies (8 atoms, 90 k-points, bands at 13 k-points): 40 s on 16 vCPUs (Intel Xeon).", "r²SCAN+SOC single point with band energies (8 atoms, 108 k-points, with a search for the band edges over many further k-points): 11 s on 16 vCPUs (Intel Xeon).", "HSE06+SOC single point with band energies (8 atoms, 90 k-points, bands at 4 k-points): 1.8 min on 32 vCPUs (Intel Xeon).", "r²SCAN single point, 2 runs (8 atoms): 4 s (36 k-points) and 20 s (378 k-points) on 4 vCPUs (Intel Xeon).", "r²SCAN single point with band energies (8 atoms, 180 k-points, bands at 180 k-points): 8 s on 16 vCPUs (Intel Xeon).", "Together these used 74 vCPU-minutes."]}}